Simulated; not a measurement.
{"formula": "Ag2CuPdF6", "space_group": "P2_1/c", "property": "relaxed structure and formation energy", "method": {"name": "r²SCAN+U (U = 3 eV on Cu)", "program": "dft", "known_error": "On oxides, oxysalts and halides of mono- and divalent Cu in our tests, each left out of the fit of its elements' energies, it missed measured formation enthalpies by 0.02 eV per atom on average. Its competing phases and elements may have used any of our builds. Put on one zero, their energies agreed within 0.13 meV per atom in nine of ten, but about one magnetic run in fifty ended in another state."}, "notes": ["DFT took every step of the relaxation. No distortion of lower symmetry was looked for, except any that an order of spins or orbitals brings, so the crystal may be unstable against one.", "The hull is built from a list of measured and predicted phases of these elements, in the same method. Most of those were relaxed by a learned potential and then loosely by DFT, which in a few left the potential's cell as it was.", "The energies of the metals with a U, and of O₂, F₂ and Cl₂, each have a shift that is fitted to measured formation enthalpies.", "A label such as F1 counts that element's sites, in the structure's order.", "The formation energy is relative to fcc Ag, Cu's fitted energy, fcc Pd (ferromagnetic in r²SCAN, unlike the real metal; the moments lower that metal by about 10 meV per Pd atom) and F₂'s fitted energy.", "Our list of phases has no other structure of this formula, so none was compared.", "r²SCAN+U can choose the wrong magnetic order, or give one to a crystal that really has none.", "Where Cu is beyond divalent, the gap and the moments can be false: r²SCAN with a U gave both to LaCuO₃, whose films are paramagnetic metals (Wang et al., arXiv:2504.07369, 2025)."], "caution": "Some of these results are doubtful; see the notes after them.", "values": {"formation_energy_eV_per_atom": -1.462, "energy_above_hull_meV_per_atom": 12, "band_gap_eV": 1.66, "gap_is_direct": false, "least_direct_gap_eV": 1.72, "density_g_per_cm3": 6.28, "volume_Å3_per_atom": 13.22, "magnetic_order": "antiferromagnetic", "kind_of_order_is_decided_in_this_method": true, "net_moment_μB_per_formula_unit": 0.0, "dimensions_of_bonding": 3, "is_polar": false, "nearest_neighbours_Å": {"Cu–F": 1.93, "Pd–F": 2.15, "Ag–F": 2.37}, "neighbours": {"Ag": "7 F at 2.37 to 2.88 Å [1 more F at 3.02 Å]", "Cu": "6 F (4 at 1.93 and 2 at 2.23 Å) [CuF₆ octahedron, uneven bonds]", "Pd": "6 F (2 at 2.15 and 4 at 2.18 Å) [PdF₆ octahedron, angles 87 to 93°]", "F1": "1 Cu at 1.93 Å, 1 Pd at 2.18 Å (Cu–F–Pd 148°) and 3 Ag (1 at 2.45, 1 at 2.73 and 1 at 2.88 Å)", "F2": "1 Cu at 1.93 Å, 1 Pd at 2.18 Å and 2 Ag at 2.42 and 2.69 Å", "F3": "1 Pd at 2.15 Å, 1 Cu at 2.23 Å and 2 Ag at 2.37 and 2.47 Å"}, "shortest_distances_of_other_pairs_Å": {"Ag–Cu": 3.3, "Ag–Pd": 3.32, "Ag–Ag": 3.84, "Cu–Pd": 3.95}, "lowest_mixture_of_other_formulas": [{"formula": "Ag2PdF4", "space_group": "P2_1/c", "share_of_atoms": 0.7, "formation_energy_eV_per_atom": -1.3, "structure_is_by_analogy": true}, {"formula": "CuF2", "space_group": "P2_1/c", "share_of_atoms": 0.3, "formation_energy_eV_per_atom": -1.878, "structure_is_from": "the Materials Project"}], "energy_above_that_mixture_meV_per_atom": 12, "lower_form_from_a_second_start": {"space_group": "P2_1/c", "cell": {"a": 4.859, "b": 5.574, "c": 10.362, "beta": 107.75}, "sites": [["Ag", "4e", 0.2317, 0.0378, 0.7197], ["Cu", "2a", 0, 0, 0], ["Pd", "2d", 0.5, 0, 0.5], ["F", "4e", 0.1681, 0.2111, 0.4156], ["F", "4e", 0.2391, 0.7343, 0.4176], ["F", "4e", 0.2783, 0.0246, 0.1685]]}}, "structure": {"cell": {"a": 5.583, "b": 5.593, "c": 10.036, "beta": 122.47}, "sites": [["Ag", "4e", 0.2344, 0.0457, 0.7483], ["Cu", "2a", 0, 0, 0], ["Pd", "2d", 0.5, 0, 0.5], ["F", "4e", 0.1366, 0.2163, 0.4525], ["F", "4e", 0.2276, 0.6905, 0.4481], ["F", "4e", 0.3495, 0.0267, 0.2537]], "relaxed_in": "r²SCAN+U (U = 3 eV on Cu)", "before_relaxation": {"source": "a calculated one from the Alexandria database", "space_group": "P2_1/c", "cell": {"a": 5.762, "b": 5.805, "c": 9.999, "beta": 125.1}, "sites": [["Ag", "4e", 0.2399, 0.0424, 0.75], ["Cu", "2a", 0, 0, 0], ["Pd", "2d", 0.5, 0, 0.5], ["F", "4e", 0.153, 0.2116, 0.4559], ["F", "4e", 0.2413, 0.7001, 0.4536], ["F", "4e", 0.3309, 0.0212, 0.243]]}}, "notes_on_the_results": {"notes": ["Through its 7 F, Ag shares a face with 1 Cu, edges with 3 Ag, 1 Cu and 3 Pd, and corners with 4 Ag, 2 Cu and 1 Pd. Through its 6 F, Cu shares faces with 2 Ag, edges with 2 Ag, and corners with 4 Ag and 6 Pd. Through its 6 F, Pd shares edges with 6 Ag, and corners with 2 Ag and 6 Cu.", "Started from a learned potential's guess instead, DFT relaxes the crystal into another form, with space group P2_1/c and 13.36 Å³ per atom, which is 7 meV per atom lower, and which the energy above the hull doesn't count. That form is antiferromagnetic, with moments of up to 0.78 μB within atomic spheres.", "Neighbours in that form: Ag has 6 F at 2.33 to 2.62 Å and 1 Pd at 2.96 Å [1 more F at 3.06 Å]. Cu has 6 F (2 at 1.86, 2 at 2.10 and 2 at 2.11 Å, the nearest two 180° apart) [CuF₆ octahedron, uneven bonds, angles 85 to 95°]. Pd has 4 F at 1.97 Å and 2 Ag at 2.96 Å [PdF₄ square, angles 86 to 94°]. F1 has 1 Pd at 1.97 Å, 1 Cu at 2.11 Å (Pd–F–Cu 130°) and 2 Ag at 2.45 and 2.56 Å. F2 has 1 Pd at 1.97 Å, 1 Cu at 2.10 Å (Pd–F–Cu 131°) and 2 Ag at 2.54 and 2.62 Å. F3 has 1 Cu at 1.86 Å and 2 Ag at 2.33 and 2.52 Å. The shortest Ag–Cu distance is 3.39 Å, Cu–Pd 3.70 Å and Ag–Ag 3.74 Å.", "The other values and the later notes are of the crystal, and not of that form.", "Occupations of the d shells' natural orbitals, out of 1 for each spin, with U = 3 eV on Cu: Cu, majority 1.00 × 2, 0.99 × 3 and minority 1.00 × 3, 0.98, 0.24.", "The electrons with a U may settle in several states, and this is the lowest that a search found in this cell.", "The band gap is indirect, from the zone-boundary point k = (0, 0.5, 0) to the zone-boundary point k = (0.5, 0.5, −0.5). The least direct gap lies at the zone-boundary point k = (0.5, 0.5, −0.5). Here k is in the reciprocal axes of the conventional cell.", "The crystal has moments on Pd, which has no U, and in our tests on such compounds the gap in r²SCAN+U was typically a third of HSE06's."]}, "run_times": {"relaxation_and_ground_state": ["The learned potential PET-MAD, first guess at the structure, which DFT may not use (20 atoms): 16 s on 4 vCPUs (AMD EPYC).", "r²SCAN+U single point, 15 runs (20 atoms): from 11 s (36 k-points, light settings) to 29 s (36 k-points, spin-polarised) on 4 vCPUs (AMD EPYC), summing to 5.8 min.", "r²SCAN+U single point, 30 runs (spin-polarised): from 9 s (20 atoms, 36 k-points, light settings) to 49 s (40 atoms, 72 k-points) on 16 vCPUs (AMD EPYC), summing to 11 min.", "r²SCAN+U search for the lowest filling of the orbitals, 3 runs (20 atoms, spin-polarised, light settings): from 26 s (12 k-points) to 86 s (8 k-points) on 4 vCPUs (AMD EPYC), summing to 3.0 min.", "r²SCAN+U search for the lowest filling of the orbitals (40 atoms, 9 k-points, spin-polarised, light settings): 17 s on 16 vCPUs (AMD EPYC).", "r²SCAN+U relaxation, 3 runs (20 atoms, 36 k-points, spin-polarised): from 18 s (6 steps) to 32 s (12 steps) on 16 vCPUs (AMD EPYC), summing to 70 s.", "r²SCAN+U single point (20 atoms, 36 k-points, spin-polarised): 1.7 min on 4 vCPUs (AMD EPYC).", "r²SCAN+U single point with band energies, 2 runs (20 atoms, 150 k-points, spin-polarised): 29 s (bands at 18 k-points) and 39 s (bands at 102 k-points) on 16 vCPUs (AMD EPYC).", "Together these used 4.5 vCPU-hours."]}}